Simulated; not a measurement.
{"formula": "CaGaAlS4", "space_group": "Cmcm", "property": "Bader charges", "method": {"name": "r²SCAN, with Bader's analysis of the density", "program": "our DFT code", "known_error": "In our tests on over 100 crystals, our DFT code's and VASP's mean charges of an element differed by 0.01 e in the median, and by about 0.3 e at most, in perchlorates, where our DFT code's match a calculation with all the electrons."}, "notes": ["Sites are numbered by element in the order of the structure's list, and are given only where an element's atoms differ by 0.05 e or more.", "A Bader charge is not an oxidation state: in a salt it's usually smaller, and in an alloy it also counts how the atoms share the space.", "Our own script averages the atoms' charges, and gives any maximum of the density on a bond between two like atoms of a non-metal or metalloid to those atoms.", "The remaining notes are on the crystal's structure and ground state.", "The gap in r²SCAN is typically 20 to 30% too narrow, by our tests."], "structure": {"cell": {"a": 7.548, "b": 11.313, "c": 7.469}, "sites": [["Ca", "4a", 0, 0, 0], ["Ga", "4c", 0, 0.3591, 0.25], ["Al", "4c", 0, 0.6378, 0.25], ["S", "8f", 0, 0.2481, 0.5028], ["S", "8g", 0.2218, 0.5009, 0.25]], "relaxed_in": "r²SCAN", "starting_structure": "a calculated one from the Alexandria database"}, "values": {"mean_charges_e": {"Ca": 1.54, "Ga": 1.36, "Al": 2.35, "S": -1.31}, "charges_of_unlike_sites_e": {"S1": -1.28, "S2": -1.34}, "mean_basin_volumes_Å3": {"Ca": 13.4, "Ga": 12.7, "Al": 5.4, "S": 32.0}}, "ground_state": {"method": "r²SCAN", "program": "our DFT code", "energy_above_hull_meV_per_atom": 54, "magnetic_order": "none"}, "run_times": {"this_property": ["Our DFT code, r²SCAN single point with Bader charges (14 atoms, 128 k-points): 23 s on 4 vCPUs (AMD EPYC)."]}}